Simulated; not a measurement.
{"formula": "AgIn3P2Te2", "space_group": "P-4m2", "property": "self-trapping of a carrier as a small polaron", "of": {"carrier": "hole"}, "method": {"name": "r²SCAN+rVV10 supercell at one k-point, searched from several distortions in PBEsol, with the carrier's self-interaction avoided by taking its energy from an orbital of the distorted, neutral cell and its forces from a run with a twentieth of it, and corrected for the cell's size", "program": "VASP 6.6.1, with our DFT code for the permittivities, and pydefect 0.10.1 for the correction", "known_error": "In 34 cases in oxides and halides, of which only three were free holes, it agreed with measurement on whether a carrier traps itself."}, "notes": ["A starting distortion around a single atom was calculated for Te, Ag and P, and for no other element.", "Only a few of the crystal's bonds and sites were distorted, so a trap elsewhere isn't ruled out.", "The values leave out spin–orbit coupling.", "The remaining notes are on the crystal's structure and ground state.", "The ground state's two gaps alone don't show whether spin–orbit coupling has inverted the bands.", "r²SCAN+rVV10 puts Cu's and Ag's filled d levels too high, so such a compound's gap is typically 0.6 to 1.1 eV too narrow, and can close.", "With spin–orbit coupling a gap in r²SCAN+rVV10 is usually too narrow, unless the bands are inverted, so it needn't be nearer the real one than the gap without."], "caution": "Some of these results are doubtful; see the notes after them.", "structure": {"cell": {"a": 4.301, "c": 12.629}, "sites": [["Ag", "1a", 0, 0, 0], ["In", "1d", 0, 0, 0.5], ["In", "2f", 0.5, 0.5, 0.2755], ["P", "2g", 0, 0.5, 0.3877], ["Te", "2g", 0, 0.5, 0.8642]], "relaxed_in": "r²SCAN+rVV10", "starting_structure": "a calculated one, made by putting other elements into a structure from the Materials Project or the Crystallography Open Database and relaxing it with the learned potential PET-OMat"}, "values": {"trapping_energy_eV": 0.0}, "ground_state": {"method": "r²SCAN+rVV10", "program": "our DFT code", "energy_above_hull_meV_per_atom": 25, "magnetic_order": "none"}, "notes_on_the_results": {"notes": ["The supercell has 48 atoms, and its images lie 9.6 Å apart. In that cell, at one mean-value k-point, away from Γ, VASP relaxed five starting distortions with PBEsol, and then with r²SCAN+rVV10 the lowest that stayed localised and the likeliest that didn't. In r²SCAN+rVV10, at that k-point, the undistorted cell's highest filled orbital is 65% on Te and 31% on Ag, counting only what lies within spheres about the atoms.", "No self-trapped hole was found. Held on and around one Te (one with 2 Ag and 2 In neighbours), it costs 0.04 eV more than a free hole at the valence-band top, and is on the verge of spreading out. So the trapping energy is given as 0, though that cost is within this method's error. A large polaron, wider than the cell, isn't ruled out."]}, "run_times": {"this_property": ["Our DFT code, r²SCAN single point, 2 runs (8 atoms): 6 s (36 k-points) and 9 s (144 k-points) on 4 vCPUs (AMD EPYC 9R45).", "Our DFT code, r²SCAN single point with band energies, 3 runs (8 atoms, 100 k-points): from 10 s (bands at 3 k-points) to 29 s (bands at 78 k-points) on 4 vCPUs (Intel Xeon 6975P-C), summing to 51 s.", "Our DFT code, r²SCAN DFPT permittivity and Born charges with their ground state (8 atoms, 36 k-points): 3.2 min on 4 vCPUs (Intel Xeon 6975P-C).", "Our DFT code, r²SCAN DFPT Γ-point phonons with their ground state (8 atoms, 36 k-points): 26 min on 4 vCPUs (Intel Xeon Platinum 8375C).", "pydefect, finite-size charge corrections, 2 runs: 2 s each on 4 vCPUs (Intel Xeon)."]}}